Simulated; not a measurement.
{"formula": "C4H4O2", "space_group": "P-1", "property": "Bader charges", "method": {"name": "r²SCAN+rVV10, with Bader's analysis of an all-electron density by linearised augmented plane waves (LAPW), on the structure that was relaxed by PAW", "program": "dft", "known_error": "We give no figure for the error by LAPW, which is used since the crystal has a C–C bond under 1.3 Å. How the electrons of a short C–C bond, triple or double, are divided between its two carbons is sensitive to the method and the basis, so those carbons' own charges are less sure than an element's mean."}, "notes": ["Sites are numbered by element in the order of the structure's list, and are given only where an element's atoms differ by 0.05 e or more.", "A Bader charge is not an oxidation state: in a salt it's usually smaller, and in an alloy it also counts how the atoms share the space.", "Our own script averages the atoms' charges, and gives any maximum of the density on a bond between two like atoms of a non-metal or metalloid to those atoms.", "The remaining notes are on the crystal's structure and ground state.", "In a crystal of molecules, the gap in r²SCAN+rVV10 was typically 35 to 45% narrower than by G₀W₀ in our tests."], "caution": "The crystal's structure or ground state is in some doubt; see the notes after the results.", "structure": {"cell": {"a": 4.863, "b": 6.68, "c": 6.885, "alpha": 112.47, "beta": 97.81, "gamma": 105.69}, "sites": [["C", "2i", 0.0938, 0.4402, 0.2383], ["C", "2i", 0.1912, 0.7428, 0.8568], ["C", "2i", 0.3324, 0.5948, 0.3151], ["C", "2i", 0.3831, 0.2277, 0.6017], ["H", "2i", 0.0427, 0.0943, 0.6833], ["H", "2i", 0.1796, 0.8966, 0.9857], ["H", "2i", 0.2756, 0.7885, 0.7346], ["H", "2i", 0.3508, 0.6871, 0.9312], ["O", "2i", 0.2478, 0.2186, 0.7525], ["O", "2i", 0.2754, 0.0955, 0.405]], "relaxed_in": "r²SCAN+rVV10", "starting_structure": "a measured one from the Crystallography Open Database"}, "values": {"mean_charges_e": {"C": 0.39, "H": 0.22, "O": -1.22}, "charges_of_unlike_sites_e": {"C1": -0.44, "C2": 0.09, "C3": 0.18, "C4": 1.74, "H1": 0.66, "H2": 0.06, "H3": 0.07, "H4": 0.09}, "mean_basin_volumes_Å3": {"C": 10.9, "H": 4.9, "O": 16.3}}, "ground_state": {"method": "r²SCAN+rVV10", "program": "dft", "energy_above_hull_meV_per_atom": 358, "magnetic_order": "none"}, "notes_on_the_results": {"notes": ["The remaining notes are on the crystal's structure and ground state.", "Its volume ends 9% smaller than in the measured structure from which it began. The calculation leaves out thermal and zero-point expansion.", "Another structure of this formula, in space group P2_12_12_1, made of separate C₆H₆O₃ molecules, lies 154 meV per atom below the crystal."]}, "run_times": {"this_property": ["r²SCAN+rVV10 all-electron LAPW single point with Bader charges (20 atoms, 210 k-points): 2.6 min on 16 vCPUs (Intel Xeon)."]}}